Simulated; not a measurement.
{"series": "Capture at the levels of Al_Si–B_Si in β-Si₃N₄", "what_changes": "the charge", "about": "These values are gathered from the members' own records, and the series may have further members that aren't given here. A pair of members is compared in the methods that have both. The methods disagree on it if two put it in opposite orders, each by more than any stated margin, and it's otherwise too close to tell if one is within that margin. Signs are counted likewise. A percentage is null where the mean size is within the margin. Agreement between methods doesn't show that they're right.", "quantities": [{"quantity": "the level above the valence band, in eV", "methods_and_checks": ["DFT, in supercells of 120 to 224 sites, with the screened hybrid HSE06, r²SCAN with 1/ε∞ of exact exchange (DD-r²SCAN), the middle-range hybrid HISS and plain r²SCAN. Each has its own band edges and its own curves, along the line between the two charges' minima. A small v is a vacancy. HSE06's levels passed their lab check, missing 55 measured ones, mostly in Si, Ge and GaN, by 0.13 eV on average (10% of the gap), while HISS's and r²SCAN's failed it. HSE06's differences within a host missed by 0.14 eV, nearly their own mean size, its only three in oxides were about 0.4 eV too shallow, and no gate oxide or silicon nitride was checked."], "members": [{"member": "(+1/0)", "note": "It's outside the gap in r²SCAN.", "HSE06": 0.2, "DD-r²SCAN": 0.71, "HISS": 0.58, "r²SCAN": -0.36}, {"member": "(-1/-2)", "note": "Its own record has further notes.", "HSE06": 1.74, "DD-r²SCAN": 2.36, "HISS": 2.27, "r²SCAN": 1.22}], "agreement": {"margin": 0.03, "all methods": {"on_each_pair's_order": {"disagree": 0}}, "DD-r²SCAN against HSE06": {"on_each_member's_sign": {"disagree": 0}, "on_each_pair's_order": {"disagree": 0}, "mean_difference": 0.565, "mean_absolute_difference_as_percent_of_the_mean_size": 58.2, "mean_absolute_difference_in_changes_between_members_as_percent_of_their_mean_size": 7.1}, "HISS against HSE06": {"on_each_member's_sign": {"disagree": 0}, "on_each_pair's_order": {"disagree": 0}, "mean_difference": 0.455, "mean_absolute_difference_as_percent_of_the_mean_size": 46.9, "mean_absolute_difference_in_changes_between_members_as_percent_of_their_mean_size": 9.7}, "r²SCAN against HSE06": {"on_each_pair's_order": {"disagree": 0}, "mean_difference": -0.54, "mean_absolute_difference_as_percent_of_the_mean_size": 55.7, "mean_absolute_difference_in_changes_between_members_as_percent_of_their_mean_size": 2.6}}}, {"quantity": "the mean of the two charges' relaxation energies, in eV", "methods_and_checks": ["DFT, in supercells of 120 to 224 sites, with the screened hybrid HSE06, r²SCAN with 1/ε∞ of exact exchange (DD-r²SCAN), the middle-range hybrid HISS and plain r²SCAN. Each has its own band edges and its own curves, along the line between the two charges' minima. A small v is a vacancy. These missed their lab check: 20 in HSE06, mostly in GaN, were too large by 0.17 eV on average (53% of their mean), as an offset and not a factor, though changes within a host were good to 28%."], "members": [{"member": "(+1/0)", "note": "HSE06's, DD-r²SCAN's and r²SCAN's rest on an extended curve.", "HSE06": 1.07, "DD-r²SCAN": 1.13, "HISS": 1.18}, {"member": "(-1/-2)", "note": "Its own record has further notes. r²SCAN's rests on an extended curve.", "HSE06": 0.88, "DD-r²SCAN": 0.98, "HISS": 1.03, "r²SCAN": 0.74}]}, {"quantity": "the classical barrier to capturing a hole, in eV, where the level is in the gap and the curves give one under 2.5", "methods_and_checks": ["DFT, in supercells of 120 to 224 sites, with the screened hybrid HSE06, r²SCAN with 1/ε∞ of exact exchange (DD-r²SCAN), the middle-range hybrid HISS and plain r²SCAN. Each has its own band edges and its own curves, along the line between the two charges' minima. A small v is a vacancy. These missed their lab check: half of 16 in HSE06 were 0.12 to 2.3 eV where the measured activation energy is under 0.09, so a high one doesn't show that the real capture is slow."], "members": [{"member": "(+1/0)", "note": "HSE06's and DD-r²SCAN's rest on an extended curve.", "DD-r²SCAN": 0.03, "HISS": 0.07}, {"member": "(-1/-2)", "note": "Its own record has further notes. HSE06's, DD-r²SCAN's, HISS's and r²SCAN's rest on an extended curve."}]}]}